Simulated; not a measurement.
{"formula": "YCrWO6", "space_group": "P-31c", "property": "band gap", "method": {"name": "HSE06, without phonons or spin–orbit coupling, but for the values that name the coupling", "program": "dft", "known_error": "In our tests on 44 magnetic insulators of 3d metals, HSE06 missed the measured gap, mostly an edge of absorption, by 0.7 eV on average, and was usually too wide."}, "notes": ["The least direct gap is taken within one spin.", "HSE06's band edges were sought on its k-mesh, at points where the ground state's bands lie at or near their edges, and where its own levels pointed to a narrower gap. So a place that symmetry doesn't fix is usually taken from those bands, and is only rough.", "Excitations within a partly filled d shell can absorb light far below this gap.", "That is with the moments along c, and is only an estimate, since a magnet's band edges may be other states in the two methods.", "Coordinates of k are in the reciprocal axes of the conventional cell.", "The remaining notes are on the crystal's structure and ground state.", "r²SCAN+U can choose the wrong magnetic order, or give one to a crystal that really has none."], "caution": "The crystal's structure or ground state is in some doubt; see the notes after the results.", "structure": {"cell": {"a": 5.1, "c": 9.722}, "sites": [["Y", "2b", 0, 0, 0], ["Cr", "2c", "1/3", "2/3", 0.25], ["W", "2d", "2/3", "1/3", 0.25], ["O", "12i", 0.0096, 0.3655, 0.6404]], "relaxed_in": "r²SCAN+U (U = 1 eV on Cr and 3 eV on W)", "starting_structure": "a calculated one from the Open Quantum Materials Database"}, "values": {"band_gap_eV": 3.72, "gap_type": "indirect", "valence_top_at": "near k = (0.55, −0.27, 0.43)", "conduction_bottom_at": "Γ", "least_direct_gap_eV": 3.85, "least_direct_gap_at": "Γ", "band_gap_with_spin_orbit_eV": 3.6, "sizes_of_the_largest_moments_within_atomic_spheres_μB": {"Cr": 2.45}}, "ground_state": {"method": "r²SCAN+U", "program": "dft", "energy_above_hull_meV_per_atom": 36, "band_gap_eV": 2.62, "band_gap_with_spin_orbit_eV": 2.5, "magnetic_order": "ferromagnetic", "kind_of_order_is_decided_in_this_method": false}, "notes_on_the_results": {"notes": ["Both edges belong to the majority spin.", "The gap with spin–orbit coupling is HSE06's, less the 0.12 eV that the coupling takes from the gap in r²SCAN+U on this structure.", "The remaining notes are on the crystal's structure and ground state.", "The crystal lies 36 meV per atom above another structure of this formula, one from OQMD in space group Pna2_1.", "The magnetic order is undecided, since the lowest states are too close to rank with confidence.", "The gap depends on the order: in r²SCAN+U and on the same k-points, another state, with opposed spins and no net moment, has a gap that is 0.13 eV wider."]}, "run_times": {"this_property": ["HSE06 single point with band energies (18 atoms, 48 k-points, bands at 6 k-points, spin-polarised): 48 s on 16 vCPUs (AMD EPYC)."]}}